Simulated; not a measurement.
{"formula": "CsB5O8", "space_group": "Pnma", "property": "refractive index and optical absorption", "method": {"name": "r²SCAN by independent particles, moved to HSE06's gap, without excitons, local fields, phonons or spin–orbit coupling", "program": "dft", "known_error": "In our tests on 54 crystals with direct gaps over 1.2 eV, it missed the refractive index measured below the gap by 3% on average, while Abbe numbers were about a quarter too high, and absorption near the edge was often only half the measured."}, "notes": ["The onsets share the error of HSE06's gap. In our tests on 19 crystals other than halides to which it gave over 6 eV, HSE06 missed the measured gap, mostly an edge of absorption, by 0.65 eV on average, and was usually too narrow.", "The remaining notes are on the crystal's structure and ground state.", "A real form can lie above another if it is made at high pressure or temperature. DFT can also misrank two forms, as r²SCAN puts rutile above anatase, and hcp Co above bcc.", "The gap in r²SCAN is typically 20 to 30% too narrow, by our tests."], "structure": {"cell": {"a": 7.957, "b": 9.616, "c": 8.368}, "sites": [["Cs", "4c", 0.0445, 0.25, 0.2113], ["B", "4c", 0.4125, 0.25, 0.8846], ["B", "8d", 0.229, 0.1373, 0.6511], ["B", "8d", 0.2485, 0.529, 0.4157], ["O", "4c", 0.0988, 0.25, 0.6171], ["O", "4c", 0.3488, 0.25, 0.7154], ["O", "8d", 0.1402, 0.6272, 0.4702], ["O", "8d", 0.1824, 0.0364, 0.7657], ["O", "8d", 0.206, 0.5836, 0.0048]], "relaxed_in": "r²SCAN", "starting_structure": "a calculated one from the Materials Project"}, "values": {"refractive_index_at_long_wavelengths": 1.59, "electronic_permittivity": 2.52, "refractive_index_at_589_nm": 1.6, "refractive_index_at_589_nm_by_polarisation": {"along a": 1.58, "along b": 1.61, "along c": 1.61}, "birefringence_at_long_wavelengths": 0.036, "birefringence_at_589_nm": 0.037, "abbe_number": 88, "onset_of_direct_absorption_at_1_per_μm_eV": 8.6, "onset_above_band_gap_eV": 0.7, "onset_of_direct_absorption_at_10_per_μm_eV": 9.1, "direct_absorption_at_589_nm_per_μm": 0, "efficiency_of_an_ideal_solar_cell_0.5_μm_thick_by_direct_absorption_percent": 0.0}, "ground_state": {"method": "r²SCAN", "program": "dft", "energy_above_hull_meV_per_atom": 6, "magnetic_order": "none"}, "notes_on_the_results": {"notes": ["Every transition is moved up by 1.13 eV, which makes the least direct gap 7.90 eV, as in HSE06. That is also its band gap.", "The transition across r²SCAN's least direct gap, at Γ, is forbidden or nearly so: its Kane energy 2|p|²/m is under 0.01 eV. The first transition at that point whose mean Kane energy is 1 eV or more lies 1.06 eV higher.", "Direct absorption that is under 1 per μm, but can still matter in a thick piece, begins at the least direct gap of 7.90 eV.", "Some polarisation reaches 1 per μm at 8.48 eV, and at 8.77 eV all of them do, a spread of 0.29 eV. By axis, it is first reached at 8.77 eV along a, 8.73 eV along b and 8.48 eV along c.", "Up to 15 eV, the mean ε₂, smoothed by 0.1 eV, has peaks of 2.2 at 10.1 eV and 2.1 at 13.0 eV.", "The remaining notes are on the crystal's structure and ground state.", "The crystal lies 6 meV per atom above another structure of this formula, one from the Materials Project in space group Pbca."]}, "run_times": {"this_property": ["HSE06 single point with band energies (56 atoms, 8 k-points, bands at 5 k-points): 30 s on 16 vCPUs (AMD EPYC).", "r²SCAN single point with independent-particle optics (56 atoms, 36 k-points, 310 bands, k·p interpolation between the k-points): 51 s on 16 vCPUs (AMD EPYC).", "r²SCAN single point with independent-particle optics (56 atoms, 36 k-points, 1 k-point for the optics, 112 empty bands): 23 s on 16 vCPUs (AMD EPYC).", "Together these used 28 vCPU-minutes."]}}